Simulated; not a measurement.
{"formula": "Cd3Al2Si3O12", "space_group": "Ia-3d", "property": "Bader charges", "method": {"name": "r²SCAN, with Bader's analysis of the density", "program": "our DFT code", "known_error": "In our tests on over 100 crystals, our DFT code's and VASP's mean charges of an element differed by 0.01 e in the median, and by about 0.3 e at most, in perchlorates, where our DFT code's match a calculation with all the electrons."}, "notes": ["A Bader charge is not an oxidation state: in a salt it's usually smaller, and in an alloy it also counts how the atoms share the space.", "Our own script averages the atoms' charges, and gives any maximum of the density on a bond between two like atoms of a non-metal or metalloid to those atoms.", "The remaining notes are on the crystal's structure and ground state.", "The gap in r²SCAN is typically 20 to 30% too narrow, by our tests."], "values": {"mean_charges_e": {"Cd": 1.39, "Al": 2.61, "Si": 3.31, "O": -1.61}, "mean_basin_volumes_Å3": {"Cd": 13.1, "Al": 3.2, "Si": 2.9, "O": 12.7}}, "structure": {"cell": {"a": 11.824}, "sites": [["Cd", "24c", 0.125, 0, 0.25], ["Al", "16a", 0, 0, 0], ["Si", "24d", 0.375, 0, 0.25], ["O", "96h", 0.0379, 0.0446, 0.651]], "relaxed_in": "r²SCAN", "starting_structure": "a calculated one from the Materials Project"}, "ground_state": {"method": "r²SCAN", "program": "our DFT code", "energy_above_hull_meV_per_atom": 0, "magnetic_order": "none"}, "run_times": {"this_property": ["Our DFT code, r²SCAN single point with Bader charges (80 atoms, 4×4×4 k-mesh): 31 s on 16 vCPUs (AMD EPYC)."]}}